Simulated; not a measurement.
{"step": "H2O* → OH* + H*", "covered_by": "CH2CHCH2*, 3 in the cell, or 2.7 a nm²", "face": "Mo(321)", "about": "Part of a network of reactions for the thermal atomic layer deposition of Mo on itself. The slab was cut from the crystal at rev-vdW-DF2's lattice (a = 3.149 Å), and is 8.2 Å thick, with its lowest 45% of atoms held. It has narrow (110) terraces, between close-packed steps. In rev-vdW-DF2's tests of this slab with Cl, CO and an adatom, a finer k-mesh than the energies' moved an energy of adsorption by up to 0.02 eV (0.9%), a wider cell (where the site was the same) by 0.010 eV (0.5%), and more held layers by 0.007 eV (0.4%), where the percentages are of those energies' mean size.", "method": "Plane-wave PAW DFT in our DFT code. rev-vdW-DF2 made the structures and vibrations, from starts that learned potentials proposed, and r²SCAN+rVV10, optB88-vdW and RPBE are single points on those structures. optB88-vdW is close kin to rev-vdW-DF2, so their agreement shows little. RPBE has no dispersion, so it binds large fragments too weakly, to the slab and to each other. A star marks what is adsorbed. Energies are electronic, with no zero-point energy unless they say so. PET-MAD ran with D3 dispersion. The slab is Mo66, with its lowest 30 atoms held, in a cell of 1.11 nm² by 25 Å, with a dipole correction. Its k-mesh is 2×2 shifted for structures and 3×3 for energies, which are extrapolated from a Gaussian smearing of 0.2 eV. Each energy had a search for lower electronic states. rev-vdW-DF2's also tested for a magnet, and the other methods have spin only where it found one. In a bond or a structure the slab's atoms are marked (s) and the layer's (l), and z is from the slab's highest atom under the layer alone. Atoms count as bonded within 1.22 times the sum of their covalent radii plus 0.1 Å, and hollows of different stacking aren't told apart. Wavenumbers are with the slab held still, so by the reduced mass the stretch of a bond to one of its atoms is too low, by up to about half where that atom is much the lighter. The layer is held still too, so the stretch of a heavy atom's bond to one of its light atoms can be several times too low. The layer's copies are spectators, and whatever the equation names is added to them. Every structure has that same count, which stay whole on the slab but are arranged anew, and its energy is taken against the layer alone, as its own search arranged it, which needn't be the lowest way. What is added can squeeze the spectators into the rest of a small cell, which can cost more than on a wide face at this coverage. Only a metal atom that is added, bare or in a complex, may bond to spectators, and not if one of its ligands is their like. Any other bond to one counts as another species, and so as another step. Whether such a layer would form, or last at a process's temperature, isn't tested here. Each reactant and product is at its lowest found, in a cell of its own with the whole layer.", "the_layer_alone_in_rev-vdW-DF2": {"copies_by_their_bonds": {"C to 1 Mo; C to 2 Mo; C to 3 Mo; H to 1 Mo (×2)": 3}}, "search": "The learned potential PET-MAD began 18 scans and 40 guesses with the bonds half made, tried tops in 64 further arrangements of the spectators, and refined the lowest. DFT tried 3 of its lowest paths, and a lower one may exist. Moves between sites, of the spectators too, are taken to be faster than the step.", "known_errors": ["Against 15 barriers of small molecules on Ru, Rh, Ir and NiAl, derived from measurements (three are those of functionals that match molecular beams, one of them RPBE), the mean absolute error was 0.41 eV (46% of the mean size) in rev-vdW-DF2, 0.50 (55%) in r²SCAN+rVV10, 0.35 (39%) in optB88-vdW and 0.16 (18%) in RPBE. On average rev-vdW-DF2 put the 7 from the gas 0.56 eV (77%) too low, the 5 splittings on the surface 0.29 eV (31%) too low and the 3 recombinations 0.28 eV (22%) too high. In rev-vdW-DF2, 29 differences between them of over 0.2 eV (0.87 on average) were 58% off, and 86% had the right sign. So rev-vdW-DF2 missed our pass mark (0.2 eV and 25%, with differences under 50% off and 85% right in sign). RPBE met it. Trends between faces are barely tested. No measured case had a halogen, a precursor or a large ligand, or was on Mo or a silicide.", "That check is of clean faces. Among spectators only two values were checked, water's binding among O on Ru and CO's barrier to burning among O on Rh (with 0.44 of a layer, against the measured 0.5), and the mean absolute error was 0.18 eV (20% of the mean size) in rev-vdW-DF2, 0.33 (37%) in r²SCAN+rVV10, 0.18 (21%) in optB88-vdW and 0.27 (30%) in RPBE. These are too few for a pass.", "A lower arrangement may exist. A fragment that is no step's reactant has seldom had such a start.", "Of 161 random states and tops on covered faces, a search twice as long from another seed found one lower by over 0.1 eV for 29 (18%), by 1.12 eV at most, and only a higher one for 25. It found one for 1 of the 2 that had none.", "In 14 random cases with no spin in the narrower cells, VASP's r²SCAN+rVV10 gave the saddles' heights over their two ends within 0.008 eV of this program's on average (1.0% of their mean size), and 0.04 eV at worst."], "outcome": "The top is a saddle that was converged on DFT's forces, with a negative curvature along its mode. DFT relaxations from its two sides gave the structures before and after it. Those could stop at 0.05 eV/Å, so either may be a shelf and no true minimum.", "top_above_the_reactants_eV": {"covered": {"rev-vdW-DF2": 0.21, "r²SCAN+rVV10": 0.16, "optB88-vdW": 0.27, "RPBE": 0.31, "range": "0.15 eV, 63% of their mean size (0.11 eV without RPBE)"}, "clean": {"rev-vdW-DF2": 0.36, "r²SCAN+rVV10": 0.39, "optB88-vdW": 0.38, "RPBE": 0.54}}, "top_above_the_free_molecule_eV": {"covered": {"rev-vdW-DF2": -0.31, "r²SCAN+rVV10": -0.4, "optB88-vdW": -0.3, "RPBE": 0.35, "range": "0.75 eV, 221% of their mean size (0.10 eV without RPBE)", "signs": "differ, but only by RPBE's"}, "clean": {"rev-vdW-DF2": -0.49, "r²SCAN+rVV10": -0.58, "optB88-vdW": -0.47, "RPBE": 0.07}}, "top_above_the_products_eV": {"covered": {"rev-vdW-DF2": 1.99, "r²SCAN+rVV10": 2.12, "optB88-vdW": 1.97, "RPBE": 1.77, "range": "0.35 eV, 18% of their mean size (0.15 eV without RPBE)"}, "clean": {"rev-vdW-DF2": 2.08, "r²SCAN+rVV10": 2.3, "optB88-vdW": 2.15, "RPBE": 2.2}}, "reaction_energy_eV": {"covered": {"rev-vdW-DF2": -1.78, "r²SCAN+rVV10": -1.96, "optB88-vdW": -1.7, "RPBE": -1.46, "range": "0.50 eV, 29% of their mean size (0.26 eV without RPBE)", "signs": "agree"}, "clean": {"rev-vdW-DF2": -1.72, "r²SCAN+rVV10": -1.91, "optB88-vdW": -1.76, "RPBE": -1.67}}, "rise_of_the_top_from_the_clean_face_eV": {"rev-vdW-DF2": 0.18, "r²SCAN+rVV10": 0.18, "optB88-vdW": 0.17, "RPBE": 0.28, "range": "0.11 eV, 54% of their mean size (0.01 eV without RPBE)", "signs": "agree"}, "rates": {"about": "By transition-state theory, at kT/h over the highest in free energy of the top and the two sides, with no tunnelling, diffusion or count of equivalent paths. Where two fragments meet, a constant is per site, and is to be multiplied by both coverages. The adsorbate's atoms vibrate harmonically on a rigid slab, with imaginary modes and those under 50 cm⁻¹ raised to that, which understates the entropy of what is loosely bound. They leave out the layer's own vibrations and the entropy of its arrangements.", "°C": [200, 300, 400], "forward": {"rev-vdW-DF2_zero_point_change_to_the_top_eV": -0.18, "rev-vdW-DF2_prefactor_over_the_top_at_300_°C_per_s": "1.7e+12", "log10_rate_constant_per_s": {"rev-vdW-DF2": [11.9, 12.0, 12.0], "r²SCAN+rVV10": [12.5, 12.5, 12.5], "optB88-vdW": [11.3, 11.5, 11.6], "RPBE": [10.8, 11.1, 11.3], "range": [1.7, 1.4, 1.2], "range_without_RPBE": [1.2, 1.0, 0.9]}}, "backward": {"rev-vdW-DF2_zero_point_change_to_the_top_eV": -0.08, "rev-vdW-DF2_prefactor_over_the_top_at_300_°C_per_s": "1.2e+13", "log10_rate_constant_per_s": {"rev-vdW-DF2": [-7.4, -3.7, -1.2], "r²SCAN+rVV10": [-8.7, -4.8, -2.1], "optB88-vdW": [-7.1, -3.5, -1.0], "RPBE": [-5.0, -1.8, 0.5], "range": [3.7, 3.0, 2.6], "range_without_RPBE": [1.6, 1.3, 1.1]}}, "from_the_gas": {"about": "Of an ideal gas that is trapped at every collision, and then either leaves or takes this step, on 15 sites a nm². It assumes a free way to where the path begins, which may be a ready hole in the layer, so the real chance may be orders of magnitude lower.", "collisions_per_site_and_s_at_10_Pa": [19000.0, 17000.0, 16000.0], "log10_chance_per_collision_if_the_way_in_is_free": {"rev-vdW-DF2": [0.0, -0.1, -0.1], "r²SCAN+rVV10": [0.0, 0.0, 0.0], "optB88-vdW": [0.0, -0.1, -0.2], "RPBE": [-5.5, -5.0, -4.6], "range": [5.5, 5.0, 4.6], "range_without_RPBE": [0.0, 0.1, 0.2]}}}, "in_rev-vdW-DF2": {"apart": {"H2O*": "O to 1 Mo", "H*": "H to 3 Mo", "OH*": "O to 2 Mo"}, "along_the_path": {"before": {"eV_against_the_top_on_the_structures_mesh": -0.19, "parting_O1–H2_Å": 1.0, "bonded": "O to 2 Mo"}, "top": {"eV_against_the_top_on_the_structures_mesh": 0.0, "parting_O1–H2_Å": 1.24, "bonded": "O to 2 Mo; H to 1 Mo"}, "after": {"eV_against_the_top_on_the_structures_mesh": -1.61, "parting_O1–H2_Å": 2.8, "bonded": "O to 2 Mo; H to 3 Mo"}}, "at_the_top": {"bonds_to_the_slab_Å": {"O1–Mo(s)": [2.26, 2.3], "H2–Mo(s)": [2.13]}, "own_bonds_Å": {"O1–H2": 1.24, "O1–H3": 0.98}, "bader_charge_e": -0.37, "bader_charges_e": {"O1": -1.13, "H2": 0.23, "H3": 0.53}, "work_function_eV": {"the_layer_alone": 3.6, "with_it": 3.4}, "wavenumbers_cm-1": "1360i 185 223 340 449 573 663 1151 3426", "to_the_nearest_spectators_Å": ["H2–H(l) 2.16", "O1–C(l) 2.99", "O1–C(l) 3.19"], "structure_Å": "O1 0.00 0.00 1.26; H2 0.30 0.90 0.46; H3 0.02 0.16 2.23; Mo(s) 0.25 -1.85 -0.01; Mo(s) -1.97 -0.12 0.08; Mo(s) 0.17 0.69 -1.65; H(l) 1.39 2.58 1.28; C(l) -2.83 -0.61 2.00; C(l) 1.04 -2.94 1.92"}}, "doubts": ["The barrier to getting through the layer from the gas has no estimate here, and may be what limits this step."], "run_times": ["a search for a fragment's layers with the learned potential PET-MAD (162 atoms): 6,556 s on 16 vCPUs (AMD EPYC).", "anneals by molecular dynamics, and relaxations with a learned potential, and not DFT (90 atoms): 117 s on one shared H100.", "relaxations with a learned potential, and not DFT (90 atoms): 1 s on one shared H100.", "rev-vdW-DF2 relaxation of a slab in our DFT code, 4 runs (90 atoms): 252 to 466 s each on 16 vCPUs (Intel Xeon).", "rev-vdW-DF2 single point on a slab in our DFT code, with a search for lower electronic states, 4 runs (90 to 93 atoms): 73 to 850 s each on 16 vCPUs (AMD EPYC, Intel Xeon).", "a search for a fragment's poses with the learned potential PET-MAD (69 atoms): 110 s on 16 vCPUs (AMD EPYC).", "a search for a step's saddles with the learned potential PET-MAD, 2 runs (69 to 93 atoms): 952 to 1,401 s each on 16 vCPUs (AMD EPYC).", "a search for a fragment's poses among spectators with the learned potential PET-MAD (93 atoms): 388 s on 16 vCPUs (AMD EPYC).", "rev-vdW-DF2 search for a saddle and its ends in our DFT code, with the learned potential PET-MAD choosing the steps (93 atoms): 829 s on 16 vCPUs (Intel Xeon).", "r²SCAN+rVV10 single point on a slab in our DFT code, with a search for lower electronic states, 2 runs (90 to 93 atoms): 194 to 221 s each on 16 vCPUs (AMD EPYC, Intel Xeon).", "optB88-vdW single point on a slab in our DFT code, with a search for lower electronic states, 2 runs (90 to 93 atoms): 55 to 171 s each on 16 vCPUs (AMD EPYC, Intel Xeon).", "RPBE single point on a slab in our DFT code, with a search for lower electronic states, 2 runs (90 to 93 atoms): 47 to 49 s each on 16 vCPUs (AMD EPYC).", "rev-vdW-DF2 force constants of an adsorbate by finite differences in our DFT code (93 atoms): 304 s on 16 vCPUs (AMD EPYC)."]}